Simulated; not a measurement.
{"formula": "TiAgZn2", "space_group": "Fm-3m", "property": "relaxed structure and formation energy", "method": {"name": "r²SCAN", "program": "dft", "known_error": "On alloys and other crystals with few anions or none in our tests, it missed measured formation enthalpies by 0.05 eV per atom and volumes by 1.5% on average. Its competing phases and elements may have used any of our builds. Put on one zero, their energies agreed within 0.13 meV per atom in nine of ten, but about one magnetic run in fifty ended in another state."}, "notes": ["A learned potential took the relaxation's first steps, and DFT finished it. No distortion of lower symmetry was looked for, except any that an order of spins or orbitals brings, so the crystal may be unstable against one.", "The hull is built from a list of measured and predicted phases of these elements, in the same method. Most of those were relaxed by a learned potential and then loosely by DFT, which in a few left the potential's cell as it was.", "In our tests the cohesive energies of 22 transition metals missed by 0.4 eV per atom on average, and a compound carries its elements' errors in proportion.", "The states at the Fermi level are averaged over about 0.1 eV.", "The formation energy is relative to ω-Ti (lower in r²SCAN than its usual form), fcc Ag and hcp Zn.", "Our list of phases has no other structure of this formula, so none was compared."], "caution": "Some of these results are doubtful; see the notes after them.", "values": {"formation_energy_eV_per_atom": -0.082, "energy_above_hull_meV_per_atom": 136, "cohesive_energy_eV_per_atom": 2.71, "band_gap_eV": 0.0, "states_at_fermi_level_per_eV_per_atom": 0.39, "unenhanced_sommerfeld_coefficient_mJ_per_K2_per_mol_of_atoms": 0.93, "density_g_per_cm3": 7.8, "volume_Å3_per_atom": 15.25, "magnetic_order": "antiferromagnetic", "kind_of_order_is_decided_in_this_method": true, "net_moment_μB_per_formula_unit": 0.0, "dimensions_of_bonding": 3, "is_polar": false, "nearest_neighbours_Å": {"Ag–Zn": 2.71, "Ti–Zn": 2.71}, "neighbours": {"Ti": "8 Zn at 2.71 Å and 6 Ag at 3.12 Å", "Ag": "8 Zn at 2.71 Å and 6 Ti at 3.12 Å", "Zn": "4 Ti at 2.71 Å, 4 Ag at 2.71 Å and 6 Zn at 3.12 Å"}, "lowest_mixture_of_other_formulas": [{"formula": "TiZn2", "space_group": "P6_3/mmc", "share_of_atoms": 0.75, "formation_energy_eV_per_atom": -0.29, "structure_is_from": "the Materials Project"}, {"formula": "Ag", "share_of_atoms": 0.25}], "energy_above_that_mixture_meV_per_atom": 136}, "structure": {"cell": {"a": 6.249}, "sites": [["Ti", "4a", 0, 0, 0], ["Ag", "4b", 0.5, 0.5, 0.5], ["Zn", "8c", 0.25, 0.25, 0.25]], "relaxed_in": "r²SCAN", "before_relaxation": {"source": "a calculated one from the Alexandria database", "space_group": "Fm-3m", "cell": {"a": 6.305}, "sites": [["Ti", "4a", 0, 0, 0], ["Ag", "4b", 0.5, 0.5, 0.5], ["Zn", "8c", 0.25, 0.25, 0.25]]}}, "notes_on_the_results": {"notes": ["Only some starts reach its moments, and DFT often gives such a metal moments that the real one lacks, so this one's may not be real."]}, "run_times": {"relaxation_and_ground_state": ["The learned potential PET-MAD, first guess at the structure, which DFT may not use (4 atoms): 12 s on 4 vCPUs (Intel Xeon).", "r²SCAN single point, 8 runs: from 3 s (4 atoms, 8×8×8 k-mesh, light settings) to 7 s (8 atoms, 256 k-points, spin-polarised, light settings) on 4 vCPUs, summing to 34 s.", "r²SCAN single point (8 atoms, 864 k-points, spin-polarised): 18 s on 16 vCPUs (Intel Xeon).", "r²SCAN relaxation, 5 runs (4 atoms): from 7 s (15×15×15 k-mesh, 2 steps) to 16 s (9×9×9 k-mesh, spin-polarised, 4 steps) on 4 vCPUs (AMD EPYC), summing to 48 s.", "r²SCAN relaxation, 5 runs (spin-polarised): from 6 s to 18 s (both of those: 4 atoms, 15×15×15 k-mesh, 4 steps) on 16 vCPUs, summing to 60 s.", "r²SCAN relaxation, 2 runs (4 atoms, 15×15×15 k-mesh, spin-polarised, 4 steps): 74 to 79 s each on 16 vCPUs.", "r²SCAN single point, 2 runs (4 atoms, 15×15×15 k-mesh, spin-polarised): 45 to 49 s each on 16 vCPUs (Intel Xeon).", "r²SCAN single point with band energies (8 atoms, 864 k-points, bands at 180 k-points, spin-polarised): 12 s on 16 vCPUs (AMD EPYC).", "Together these used 96 vCPU-minutes."]}}